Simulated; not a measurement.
{"series": "Selective deposition: a molecule's loss from a layer of CF₃C₂H₄SH [3,3,3-trifluoropropanethiol] on each surface, by heat", "what_changes": "the surface", "about": "These values are gathered from the members' own records, and the series may have further members that aren't given here. A pair of members is compared in the methods that have both. The methods disagree on it if two put it in opposite orders, each by more than any stated margin, and it's otherwise too close to tell if one is within that margin. Signs are counted likewise. A percentage is null where the mean size is within the margin. Agreement between methods doesn't show that they're right.", "quantities": [{"quantity": "the energy of the fastest reaction's top, from the reactants, in eV", "methods_and_checks": ["Each member is the first loss from one small, full layer, of a molecule from its better-held half (or of the nearest pairs, for a disulfide). A molecule's going back as it came is left out of the losses by heat. Which sorts were searched depends on what lies near those molecules, such as a proton of the face's, so a difference between members may be their packings' doing. A lower path, or another reaction altogether, may exist. Plane-wave PAW DFT on slabs in the DFT code. Learned potentials proposed the structures, r²SCAN+rVV10 converged them, and any other method is a single point on those. Energies have no zero-point terms. The fastest of the searched reactions is taken for each member, by transition-state theory at 250 °C and 10 Pa, so its sort can change along the series. No rate can exceed the gas's collisions with a site. A star marks what is bound to the surface, and an amorphous face is one small patch, whose sites may not be typical. A product can fall back until its by-product leaves, or until a further step uses it up, which is assumed to take a second. An H atom that splits off an arriving molecule on a metal is assumed not to return. This method's transition states missed our check against measurements: r²SCAN+rVV10 put 18 of 19, mostly of small molecules on silicon and metals, lower against the gas than experiments do, and was off by 0.38 eV on average (76% of their mean size, or 3.7 decades in a rate at 250 °C), and rev-vdW-DF2 by 0.30 eV (59%). A second check judged r²SCAN+rVV10's mean errors by pass marks that we fixed beforehand. Its measurements are mostly of small molecules, and its desorptions mostly of weakly bound ones, near 200 K. The 55 free-energy barriers to desorption from metals were 22% off, mostly too high, which passes, but is no better than guessing one value for all (rev-vdW-DF2 was 30% off, mostly too low, and misses). Without Au and Ag r²SCAN+rVV10's error is 32%, which would miss. The 31 on bare oxides and graphite were 18% off, which passes (rev-vdW-DF2 was 29% off, and misses). The 20 prefactors of desorption were 1.5 decades off, mostly too high, which only just passes, but is no better than guessing one value for all. The 16 free-energy barriers to a first reaction on metals were 26% off, mostly too low, which misses (rev-vdW-DF2 was 26% off, mostly too low, and misses). The 14 free-energy barriers to a layer's decomposition on metals were 51% off, mostly too high, which misses, and is no better than guessing one value for all (rev-vdW-DF2 was 50% off, and misses). The worst was four times too high, in a perfect layer that left its fragments no free site, and 3 more layers gave no value. The 10 chances that a precursor reacts at a collision were 4.2 decades off, too high in 8, which misses, and is no better than guessing one value for all (rev-vdW-DF2 was 4.0 decades off, too high in 8, and misses). About half of those references are our estimates from the dose that saturates a face, whereas the calculation is for its best site. The 12 chances that H₂ or CH₄ reacts at a collision with a metal were 1.6 decades off, too high in 12, which passes (rev-vdW-DF2 was 1.0 decades off, too high in 10, and passes). The 43 full layers' densities were 27% off, which misses. On metals the outcome was right for 42 of 43 molecules that react on heating, and 18 of 27 that leave whole, which misses. Another 5 of its slowest cases hadn't ended. No rate was checked for a precursor of Mo, Ru or Hf, on a native oxide, or for any precursor on a layer. These are calculated steps on ideal slabs, and no forecast of whether or where a film grows, even where the methods agree. A rule that we built on such steps called 22 of 50 published cases of selective deposition rightly (44%), where always saying “no selectivity” gets 25."], "members": [{"member": "amorphous Al₂O₃ with 7.2 OH per nm²", "note": "C₃H₄F₃S* + H* → CF₃C₂H₄SH. In r²SCAN+rVV10 its products lie 0.90 eV above that top, which can matter more to its rate. The layer is crowded, in that its weakest molecule gains 0.3 eV less than a lone one in r²SCAN+rVV10. Any one molecule's loss can relieve that, so a fast loss may only thin the layer.", "r²SCAN+rVV10": 0.24, "rev-vdW-DF2": 0.19, "optB88-vdW": 0.2, "HSE06-D3(BJ)": 0.29, "ωB97M-V": 0.36}, {"member": "amorphous Si₃N₄ with 4.3 NH₂ and 4.3 NH per nm²", "note": "C₃H₄F₃S* → C₃H₃F₃ + S* + H*. The layer is crowded, in that its weakest molecule gains 0.5 eV less than a lone one in r²SCAN+rVV10. Any one molecule's loss can relieve that, so a fast loss may only thin the layer.", "r²SCAN+rVV10": 1.97, "rev-vdW-DF2": 1.86, "optB88-vdW": 1.87, "HSE06-D3(BJ)": 2.13, "ωB97M-V": 2.35}, {"member": "bare Cu(111)", "note": "C₃H₄F₃S* → C₃H₄F₃* + S*. Its cell is the wider one. In C₃H₄F₃S* → C₃H₄F₃* + S* nothing was followed to the gas. Its products lie where the path ended, which may be far above their lowest places. So the molecule may decompose nearly as fast as it crosses that top.", "r²SCAN+rVV10": 1.54, "rev-vdW-DF2": 1.43, "optB88-vdW": 1.4}, {"member": "bare Mo(110)", "note": "C₃H₄F₃S* → C₃H₄F₃* + S*. Its cell is the wider one. The layer is crowded, in that its weakest molecule gains 1.0 eV less than a lone one in r²SCAN+rVV10. Any one molecule's loss can relieve that, so a fast loss may only thin the layer. In C₃H₄F₃S* → C₃H₄F₃* + S* nothing was followed to the gas. Its products were reached by no joined path, and may still lie far above their lowest places. So the molecule may decompose nearly as fast as it crosses that top. The products of C₃H₄F₃S* → C₃H₄F₃* + S* were found at another of the layer's molecules than its top, and are listed with the first one's numbers.", "r²SCAN+rVV10": 0.74, "rev-vdW-DF2": 0.58, "optB88-vdW": 0.58}, {"member": "bare Ru(0001)", "note": "C₃H₄F₃S* → C₃H₄F₃* + S*. Its cell is the wider one. The layer is crowded, in that its weakest molecule gains 1.0 eV less than a lone one in r²SCAN+rVV10. Any one molecule's loss can relieve that, so a fast loss may only thin the layer. In C₃H₄F₃S* → C₃H₄F₃* + S* nothing was followed to the gas. Its products lie where the path ended, which may be far above their lowest places. So the molecule may decompose nearly as fast as it crosses that top.", "rev-vdW-DF2": 0.82, "optB88-vdW": 0.8}, {"member": "bare W(110)", "note": "C₃H₄F₃S* → C₃H₄F₃* + S*. Its cell is the wider one. The layer is crowded, in that its weakest molecule gains 0.9 eV less than a lone one in r²SCAN+rVV10. Any one molecule's loss can relieve that, so a fast loss may only thin the layer. In C₃H₄F₃S* → C₃H₄F₃* + S* nothing was followed to the gas. Its products were reached by no joined path, and may still lie far above their lowest places. So the molecule may decompose nearly as fast as it crosses that top. The products of C₃H₄F₃S* → C₃H₄F₃* + S* were found at another of the layer's molecules than its top, and are listed with the first one's numbers.", "r²SCAN+rVV10": 0.5, "rev-vdW-DF2": 0.5, "optB88-vdW": 0.55}]}, {"quantity": "the fastest reaction's effective free-energy barrier G at 250 °C, in eV, such that its rate for a site is (kT/h) exp(−G/kT)", "methods_and_checks": ["Each member is the first loss from one small, full layer, of a molecule from its better-held half (or of the nearest pairs, for a disulfide). A molecule's going back as it came is left out of the losses by heat. Which sorts were searched depends on what lies near those molecules, such as a proton of the face's, so a difference between members may be their packings' doing. A lower path, or another reaction altogether, may exist. Plane-wave PAW DFT on slabs in the DFT code. Learned potentials proposed the structures, r²SCAN+rVV10 converged them, and any other method is a single point on those. Energies have no zero-point terms. The fastest of the searched reactions is taken for each member, by transition-state theory at 250 °C and 10 Pa, so its sort can change along the series. No rate can exceed the gas's collisions with a site. A star marks what is bound to the surface, and an amorphous face is one small patch, whose sites may not be typical. A product can fall back until its by-product leaves, or until a further step uses it up, which is assumed to take a second. An H atom that splits off an arriving molecule on a metal is assumed not to return. This method's transition states missed our check against measurements: r²SCAN+rVV10 put 18 of 19, mostly of small molecules on silicon and metals, lower against the gas than experiments do, and was off by 0.38 eV on average (76% of their mean size, or 3.7 decades in a rate at 250 °C), and rev-vdW-DF2 by 0.30 eV (59%). A second check judged r²SCAN+rVV10's mean errors by pass marks that we fixed beforehand. Its measurements are mostly of small molecules, and its desorptions mostly of weakly bound ones, near 200 K. The 55 free-energy barriers to desorption from metals were 22% off, mostly too high, which passes, but is no better than guessing one value for all (rev-vdW-DF2 was 30% off, mostly too low, and misses). Without Au and Ag r²SCAN+rVV10's error is 32%, which would miss. The 31 on bare oxides and graphite were 18% off, which passes (rev-vdW-DF2 was 29% off, and misses). The 20 prefactors of desorption were 1.5 decades off, mostly too high, which only just passes, but is no better than guessing one value for all. The 16 free-energy barriers to a first reaction on metals were 26% off, mostly too low, which misses (rev-vdW-DF2 was 26% off, mostly too low, and misses). The 14 free-energy barriers to a layer's decomposition on metals were 51% off, mostly too high, which misses, and is no better than guessing one value for all (rev-vdW-DF2 was 50% off, and misses). The worst was four times too high, in a perfect layer that left its fragments no free site, and 3 more layers gave no value. The 10 chances that a precursor reacts at a collision were 4.2 decades off, too high in 8, which misses, and is no better than guessing one value for all (rev-vdW-DF2 was 4.0 decades off, too high in 8, and misses). About half of those references are our estimates from the dose that saturates a face, whereas the calculation is for its best site. The 12 chances that H₂ or CH₄ reacts at a collision with a metal were 1.6 decades off, too high in 12, which passes (rev-vdW-DF2 was 1.0 decades off, too high in 10, and passes). The 43 full layers' densities were 27% off, which misses. On metals the outcome was right for 42 of 43 molecules that react on heating, and 18 of 27 that leave whole, which misses. Another 5 of its slowest cases hadn't ended. No rate was checked for a precursor of Mo, Ru or Hf, on a native oxide, or for any precursor on a layer. These are calculated steps on ideal slabs, and no forecast of whether or where a film grows, even where the methods agree. A rule that we built on such steps called 22 of 50 published cases of selective deposition rightly (44%), where always saying “no selectivity” gets 25."], "members": [{"member": "amorphous Al₂O₃ with 7.2 OH per nm²", "note": "C₃H₄F₃S* + H* → CF₃C₂H₄SH. In r²SCAN+rVV10 its products lie 0.90 eV above that top, which can matter more to its rate. In r²SCAN+rVV10 that rate is 10^8.9 s⁻¹. The layer is crowded, in that its weakest molecule gains 0.3 eV less than a lone one in r²SCAN+rVV10. Any one molecule's loss can relieve that, so a fast loss may only thin the layer.", "r²SCAN+rVV10": 0.43, "rev-vdW-DF2": 0.41, "optB88-vdW": 0.62, "HSE06-D3(BJ)": 0.43, "ωB97M-V": 0.42}, {"member": "amorphous Si₃N₄ with 4.3 NH₂ and 4.3 NH per nm²", "note": "C₃H₄F₃S* → C₃H₃F₃ + S* + H*. In r²SCAN+rVV10 that rate is 10^-4.9 s⁻¹. The layer is crowded, in that its weakest molecule gains 0.5 eV less than a lone one in r²SCAN+rVV10. Any one molecule's loss can relieve that, so a fast loss may only thin the layer.", "r²SCAN+rVV10": 1.86, "rev-vdW-DF2": 1.74, "optB88-vdW": 1.76, "HSE06-D3(BJ)": 2.01, "ωB97M-V": 2.23}, {"member": "bare Cu(111)", "note": "C₃H₄F₃S* → C₃H₄F₃* + S*. No value is given, since a reaction is crossed far faster than any lasts, so that the rate would rest on what happens next. Its cell is the wider one. In C₃H₄F₃S* → C₃H₄F₃* + S* nothing was followed to the gas. Its products lie where the path ended, which may be far above their lowest places. So the molecule may decompose nearly as fast as it crosses that top."}, {"member": "bare Mo(110)", "note": "C₃H₄F₃S* → C₃H₄F₃* + S*. No value is given, since a reaction is crossed far faster than any lasts, so that the rate would rest on what happens next. Its cell is the wider one. The layer is crowded, in that its weakest molecule gains 1.0 eV less than a lone one in r²SCAN+rVV10. Any one molecule's loss can relieve that, so a fast loss may only thin the layer. In C₃H₄F₃S* → C₃H₄F₃* + S* nothing was followed to the gas. Its products were reached by no joined path, and may still lie far above their lowest places. So the molecule may decompose nearly as fast as it crosses that top. The products of C₃H₄F₃S* → C₃H₄F₃* + S* were found at another of the layer's molecules than its top, and are listed with the first one's numbers."}, {"member": "bare Ru(0001)", "note": "C₃H₄F₃S* → C₃H₄F₃* + S*. No value is given, since a reaction is crossed far faster than any lasts, so that the rate would rest on what happens next. Its cell is the wider one. The layer is crowded, in that its weakest molecule gains 1.0 eV less than a lone one in r²SCAN+rVV10. Any one molecule's loss can relieve that, so a fast loss may only thin the layer. In C₃H₄F₃S* → C₃H₄F₃* + S* nothing was followed to the gas. Its products lie where the path ended, which may be far above their lowest places. So the molecule may decompose nearly as fast as it crosses that top."}, {"member": "bare W(110)", "note": "C₃H₄F₃S* → C₃H₄F₃* + S*. No value is given, since a reaction is crossed far faster than any lasts, so that the rate would rest on what happens next. Its cell is the wider one. The layer is crowded, in that its weakest molecule gains 0.9 eV less than a lone one in r²SCAN+rVV10. Any one molecule's loss can relieve that, so a fast loss may only thin the layer. In C₃H₄F₃S* → C₃H₄F₃* + S* nothing was followed to the gas. Its products were reached by no joined path, and may still lie far above their lowest places. So the molecule may decompose nearly as fast as it crosses that top. The products of C₃H₄F₃S* → C₃H₄F₃* + S* were found at another of the layer's molecules than its top, and are listed with the first one's numbers."}]}]}